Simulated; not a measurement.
{"title": "Selective deposition: RuO₄ [ruthenium tetroxide] on a layer of the inhibitor BuNH₂ [butylamine] on bare TiN(100)", "layer": {"each_molecule_binds_by": "BuNH₂ → C₄H₁₀N* + ½ H₂", "molecules_in_the_full_cell": 10, "molecules_per_nm2": 5.6, "note": "The layer is taken as given here, whether or not it would form and last at a process's temperature."}, "notation": "A star marks what is bound to the surface, and an inhibitor's group is written as its formula in square brackets.", "series": [{"series": "Selective deposition: RuO₄ [ruthenium tetroxide] on a layer of BuNH₂ [butylamine] on each surface", "what_changes": "the surface"}, {"series": "Selective deposition: each precursor on a layer of BuNH₂ [butylamine] on bare TiN(100)", "what_changes": "the precursor"}, {"series": "Selective deposition: RuO₄ [ruthenium tetroxide] on a layer of each inhibitor on bare TiN(100)", "what_changes": "the inhibitor"}], "method": {"slab": "The slab was cut from the bulk crystal, with 4 atomic layers. The lowest 2 are held at the bulk's places. Its pattern was then repeated in a wider cell. Learned potentials proposed the layer's packing. For this record DFT relaxed all but the 80 held atoms of the slab's 310 (Ti₈₀C₄₀H₁₀₀N₉₀), in a periodic cell of 13.36 by 13.36 Å at 90° (1.78 nm²) that is 27.5 Å high. Those atoms and that height are the full layer's.", "dft": "Plane-wave PAW DFT, with a cutoff of 540 eV (around which the plane waves fade out), a 2×2 mesh of k-points shifted from Γ by 0.5 and 0.5 of a step, Gaussian smearing of 0.2 eV and a dipole correction. Each gas is one molecule in a box, at the same cutoff. Structures were converged on r²SCAN+rVV10's own forces, to 0.05 eV/Å, or at worst 0.1, unless a doubt says otherwise, by our optimiser, in which a learned potential only chooses the next point. Each energy is then a single point with a search for lower electronic states, magnetic ones included. The values in optB88-vdW and rev-vdW-DF2 are such single points on r²SCAN+rVV10's structures, and not those methods' own minima or saddles.", "search": "The structures were proposed by the potential PET-MAD (PET-MAD-S 1.6, learned from r²SCAN without spin), with D3(BJ) added. For binding, the whole precursor was dropped on the layer from up to 32 starts, and the lowest were briefly annealed with the layer. A reaction's own start counts as bound too, unless the potential's way in to it has a hump that would hinder it. A lower start behind such a hump is noted, or listed as a reaction if it binds by over 1.8 eV. Each search's energies count from the lowest, in DFT, of a few forms of the layer alone, among them any lower one that it had itself made. These reactions were searched, unless a note says otherwise: the sort that is fastest on the clean face and up to two others, at the roomiest places that the layer leaves, and the likeliest of a few sorts of attack on the inhibitor. For each, the precursor was lowered into the layer from up to 32 starts, held with its bonds half made, and annealed. The lowest structures were climbed to saddles, or scanned along those bonds. Where the top was low, the precursor was also drawn back out by stages, to look for a higher point on its way in. DFT then converged the best path's top and its products, but didn't follow the path between them. A saddle has a negative curvature in DFT along the reacting bonds, and may have soft unstable motions besides. Where none was reached, the top is a structure that springs held, without the springs' energy, which can lie above or below the true saddle. Where the way in has a top too, the values are for the one whose free energy at 500 K is estimated to be higher, and each rate takes whichever is higher by its own method and temperature. A second learned potential also annealed some of the best structures, and its structure is used where DFT found that clearly lower. A lower pose or path, or another reaction altogether, may exist.", "states": "All of these are r²SCAN+rVV10's, unless a key names another method. An atom's number is its place in the cell, and a bonded neighbour is any atom within about 1.3 times the sum of the covalent radii, which at a saddle can be a mere contact. Energies count from the surface before the step, with any arriving gas far away. Atoms' moments are Hirshfeld's. The dipole is the whole cell's, and is positive where its positive end is on top. The room above a site is the mean distance to the inhibitors' nearest heavy atom from points 1.5, 3 and 4.5 Å above it, each counted up to 6 Å. Positions are those of the precursor and the atoms that hold it, with the vacuum along +z.", "rates": "Rates are by transition-state theory, from each named method's energies on r²SCAN+rVV10's structures, with a value for each temperature. The spread is the range of the methods' logarithms. rev-vdW-DF2 and optB88-vdW are close kin, so their agreement shows little. Gases are ideal, with their translation, rigid rotation, symmetry number and spin. Vibrations from the clean face are r²SCAN+rVV10's harmonic ones for the same sort of state without the inhibitor, so they leave out any entropy that crowding takes. Estimated vibrations come from a rule of ours, which turns a gas's rigid motions into soft vibrations and is fitted to calculated ones, so their prefactors are only typical ones. On 919 calculated states, most of them outside that fit, it misses the free energy's thermal part by 12% on average (about 13-fold in a rate at 280 °C), and by far more with bulky ligands, so it's shifted to match a like calculated state where there is one. Every site is taken to cover 0.2 nm², to match the calculated one, to ignore its neighbours and to trap each molecule that strikes it while it's empty. Desorption follows from that by detailed balance. “At once” marks a constant over kT/h, about 10¹³ s⁻¹, where this theory fails and no spread is given. A reaction's rate is how fast an unreacted site is converted for good, if that were its only reaction. A product can fall back until its by-product leaves, or until a further step uses it up, which is assumed to take a second. Only the time that a site spends unreacted is counted, so a rate can exceed that step's. A reaction with no barrier, whose product lies below the bound molecule, is taken straight from the gas, with no wait as that molecule, so its rate is an upper limit. The rate includes the wait for a molecule, so it can't exceed the collisions, and methods that all reach that limit may still differ on the barrier. Tunnelling, other conformers and a weakly bound molecule's free gliding are left out, so the spread isn't the whole error. These are single steps on an ideal face, and not rates of growth."}, "known_errors": ["This method's transition states missed our check against measurements: r²SCAN+rVV10 put 18 of 19, mostly of small molecules on silicon and metals, lower against the gas than experiments do, and was off by 0.38 eV on average (76% of their mean size, or 3.7 decades in a rate at 250 °C), and rev-vdW-DF2 by 0.30 eV (59%). A second check judged r²SCAN+rVV10's mean errors by pass marks that we fixed beforehand. Its measurements are mostly of small molecules, and its desorptions mostly of weakly bound ones, near 200 K. The 55 free-energy barriers to desorption from metals were 22% off, mostly too high, which passes, but is no better than guessing one value for all (rev-vdW-DF2 was 30% off, mostly too low, and misses). Without Au and Ag r²SCAN+rVV10's error is 32%, which would miss. The 31 on bare oxides and graphite were 18% off, which passes (rev-vdW-DF2 was 29% off, and misses). The 20 prefactors of desorption were 1.5 decades off, mostly too high, which only just passes, but is no better than guessing one value for all. The 16 free-energy barriers to a first reaction on metals were 26% off, mostly too low, which misses (rev-vdW-DF2 was 26% off, mostly too low, and misses). The 14 free-energy barriers to a layer's decomposition on metals were 51% off, mostly too high, which misses, and is no better than guessing one value for all (rev-vdW-DF2 was 50% off, and misses). The worst was four times too high, in a perfect layer that left its fragments no free site, and 3 more layers gave no value. The 10 chances that a precursor reacts at a collision were 4.2 decades off, too high in 8, which misses, and is no better than guessing one value for all (rev-vdW-DF2 was 4.0 decades off, too high in 8, and misses). About half of those references are our estimates from the dose that saturates a face, whereas the calculation is for its best site. The 12 chances that H₂ or CH₄ reacts at a collision with a metal were 1.6 decades off, too high in 12, which passes (rev-vdW-DF2 was 1.0 decades off, too high in 10, and passes). The 43 full layers' densities were 27% off, which misses. On metals the outcome was right for 42 of 43 molecules that react on heating, and 18 of 27 that leave whole, which misses. Another 5 of its slowest cases hadn't ended. No rate was checked for a precursor of Mo, Ru or Hf, on a native oxide, or for any precursor on a layer.", "The layer is one packing in a small periodic cell, on an ideal slab, and a missing molecule repeats in every cell. A real layer has a range of gaps, and boundaries and dirt, and can spread aside to make room. A co-reactant can also change it, as by hydrolysing a silane's remaining ligands. So these numbers don't say whether a real film grows. No barrier in a layer has been checked against a measurement.", "Forty cases on layers were searched again, from another seed and with twice the effort. In r²SCAN+rVV10, 76 bound states moved by 0.06 eV on average (5% of the binding), and three were lower by 0.2 to 0.9 eV. 126 reactions' tops moved by 0.15 eV (13% of their mean distance from the gas's level): 12 were lower by 0.2 to 1.3 eV, and 14 higher by 0.2 to 1.0. So the fastest rate at 250 °C moved over a hundredfold on 17 of 75 faces. Both searches share their potentials and their rules for sites, and can miss the same path.", "Outside the rates, energies are electronic ones, extrapolated to no smearing, with no zero-point, thermal or entropy terms and no spin–orbit coupling. They hold for this slab and coverage, and the slab's size wasn't varied for this case.", "These are calculated steps on ideal slabs, and no forecast of whether or where a film grows, even where the methods agree. A rule that we built on such steps called 22 of 50 published cases of selective deposition rightly (44%), where always saying “no selectivity” gets 25."], "on_the_full_layer": {"the_layer_alone": {"room_above_the_roomiest_site_Å": 2.0, "work_function_eV": 2.85, "dipole_e_Å": -0.39}, "binding": {"value": {"quantity": "adsorption energy of the whole precursor, which is negative where it binds", "eV": {"r²SCAN+rVV10": -2.78, "optB88-vdW": -2.16, "rev-vdW-DF2": -1.86}, "agreement": "The slab's 3 methods with dispersion agree on the sign, and span 0.92 eV, or 33% of r²SCAN+rVV10's value."}, "held_by": "bonding of its O to the face's Ti and hydrogen bonding of its O to an inhibitor's H", "shortest_distances_Å": {"its O to an inhibitor's H": 1.97, "its O to the face's Ti": 1.82}, "height_of_its_Ru_above_the_undisturbed_layer's_highest_heavy_atom_Å": -2.8, "bader_charge_of_the_bound_molecule_e": -1.41, "notes": ["rev-vdW-DF2's values are less sure, since the program warned of the bound precursor (density in vacuum)."]}, "reactions": [{"sort": "scission of its Ru–O bond", "equation": "RuO₄ → RuO₃* + O*", "outcome": "DFT converged a saddle. That top lies below the bound precursor, so no barrier from there was found.", "doubts": ["Some of these results are doubtful; see the notes after them."], "values": [{"quantity": "energy of the saddle, from the layer and the gas apart", "eV": {"r²SCAN+rVV10": -5.75, "optB88-vdW": -4.72, "rev-vdW-DF2": -4.45}, "agreement": "The slab's 3 methods with dispersion agree on the sign, and span 1.30 eV, or 23% of r²SCAN+rVV10's value."}, {"quantity": "that top less the same reaction's on the clean face, each from its own reactants apart, in its own cell and at its own best site, which needn't be the same one", "eV": {"r²SCAN+rVV10": 1.24, "optB88-vdW": 1.35, "rev-vdW-DF2": 1.17}, "agreement": "The slab's 3 methods with dispersion agree on the sign, and span 0.18 eV, or 15% of r²SCAN+rVV10's value."}, {"quantity": "reaction energy with all the products on the surface, from the layer and the gas apart", "eV": {"r²SCAN+rVV10": -5.82, "optB88-vdW": -4.81, "rev-vdW-DF2": -4.52}, "agreement": "The slab's 3 methods with dispersion agree on the sign, and span 1.30 eV, or 22% of r²SCAN+rVV10's value."}], "notes": ["rev-vdW-DF2's values are less sure, since the program warned of the reaction's top and the products on the surface (density in vacuum)."], "states": [{"state": "the reaction's top", "energy_eV": -5.75, "lengths_Å": {"Ru311–O313": 2.15, "Ru311–Ti123": 2.75, "O313–Ti123": 1.95}, "height_of_its_Ru_above_the_undisturbed_layer's_highest_heavy_atom_Å": -4.4, "bonded_neighbours_Å": {"Ti123": "O315 1.77, O313 1.95, N195 2.06, N158 2.08, N155 2.34", "Ru311": "O314 1.75, O315 2.03, O312 2.06, O313 2.15, N210 2.02, N159 2.28", "O313": "Ti128 1.87, Ti123 1.95, Ru311 2.15"}, "bader_charges_e": {"Ti123": 2.13, "Ru311": 1.61, "O313": -1.1}, "moments_muB": {"cell": 1.8, "Ti123": 0.01, "Ru311": 0.97, "O313": 0.03}, "work_function_eV": 3.57, "dipole_e_Å": -1.11}, {"state": "the products on the surface", "energy_eV": -5.82, "lengths_Å": {"Ru311–O313": 2.22, "Ru311–Ti123": 2.72, "O313–Ti123": 1.82}, "height_of_its_Ru_above_the_undisturbed_layer's_highest_heavy_atom_Å": -4.4, "bonded_neighbours_Å": {"Ti123": "O315 1.76, O313 1.82, N158 2.00, N195 2.01", "Ru311": "O314 1.75, O315 2.04, O312 2.05, O313 2.22, N210 2.02, N159 2.23", "O313": "Ti123 1.82, Ti128 1.92, Ru311 2.22"}, "bader_charges_e": {"Ti123": 2.1, "Ru311": 1.58, "O313": -1.12}, "moments_muB": {"cell": 1.61, "Ti123": 0.01, "Ru311": 0.94, "O313": 0.01}, "work_function_eV": 3.47, "dipole_e_Å": -1.01}], "positions_Å": {"the reaction's top": "Ti123 11.63 8.78 13.53; Ti128 13.38 6.49 12.79; Ti129 16.10 8.01 12.62; N155 10.03 10.00 12.35; N158 11.28 7.20 12.22; N159 14.08 8.72 12.39; N195 9.83 8.25 14.36; N210 15.02 10.76 14.50; Ru311 14.14 8.95 14.66; O312 16.01 8.13 14.36; O313 12.72 7.36 14.31; O314 14.23 8.73 16.39; O315 12.33 9.86 14.75"}, "notes_on_the_results": {"doubts": ["Its saddle wasn't followed down to the reactants and the products.", "The search moved inhibitors by up to 1.9 Å across the face, and the energies include that. No barrier to those moves was calculated, so the layer may block more than this shows.", "Bonds that the equation doesn't show have changed in the reaction's top (Ru311–O312 and Ru311–O315 parted), and its energy includes that.", "Bonds that the equation doesn't show have changed in the products on the surface (Ru311–O312 and Ru311–O315 parted), and its energy includes that."]}}, {"sort": "the reaction of a pose as DFT relaxed it", "equation": "RuO₄ → its products* (Ru–O parted)", "outcome": "A pose that the learned potential had reached from the gas, with springs keeping the precursor whole, reacted as DFT relaxed it. No barrier before that pose was searched for.", "doubts": ["Some of these results are doubtful; see the notes after them."], "values": [{"quantity": "reaction energy with all the products on the surface, from the layer and the gas apart", "eV": {"r²SCAN+rVV10": -5.77, "optB88-vdW": -4.76, "rev-vdW-DF2": -4.5}, "agreement": "The slab's 3 methods with dispersion agree on the sign, and span 1.27 eV, or 22% of r²SCAN+rVV10's value."}], "notes": ["rev-vdW-DF2's values are less sure, since the program warned of the products on the surface (density in vacuum)."], "states": [{"state": "the products on the surface", "energy_eV": -5.77, "height_of_its_Ru_above_the_undisturbed_layer's_highest_heavy_atom_Å": -4.3, "bonded_neighbours_Å": {"Ru311": "O314 1.75, O315 2.02, O312 2.06, O313 2.12, N210 2.03, N159 2.30"}, "bader_charges_e": {"Ru311": 1.62}, "moments_muB": {"cell": 1.8, "Ru311": 0.96}, "work_function_eV": 3.62, "dipole_e_Å": -1.15}], "notes_on_the_results": {"doubts": ["The search moved inhibitors by up to 1.8 Å across the face, and the energies include that. No barrier to those moves was calculated, so the layer may block more than this shows."]}}], "not_searched": ["No further reaction was searched, since in the learned potential the precursor reacts freely with the face itself."], "rates": {"celsius": [150, 250, 350], "gas_pressure_Pa": 10, "log10_collisions_with_a_site_per_second": [4.3, 4.3, 4.2], "the_whole_molecule": {"vibrations": "estimated", "entropy_of_adsorption_J_per_mol_K_at_250_C_and_1_bar": -187, "desorption": {"log10_prefactor_per_second_at_250_C": 17.8, "arrhenius_activation_energy_eV_at_250_C": {"r²SCAN+rVV10": 2.76, "rev-vdW-DF2": 1.83, "optB88-vdW": 2.13}, "log10_rate_constant_per_second": {"r²SCAN+rVV10": [-15.1, -8.8, -4.5], "rev-vdW-DF2": [-4.0, 0.2, 3.0], "optB88-vdW": [-7.6, -2.7, 0.5], "spread": [11.1, 9.0, 7.5]}}, "log10_share_of_sites_taken_if_it_did_not_react": {"r²SCAN+rVV10": [0.0, 0.0, 0.0], "rev-vdW-DF2": [0.0, 0.0, 0.0], "optB88-vdW": [0.0, 0.0, 0.0], "spread": [0.0, 0.0, 0.0]}}, "reactions": [{"equation": "RuO₄ → RuO₃* + O*", "vibrations": "from the clean face and estimated", "over_its_transition_state_from_the_bound_molecule": {"log10_rate_constant_per_second": {"r²SCAN+rVV10": ["at once", "at once", "at once"], "rev-vdW-DF2": ["at once", "at once", "at once"], "optB88-vdW": ["at once", "at once", "at once"]}}, "log10_reverse_rate_constant_per_second": {"r²SCAN+rVV10": [11.6, 11.7, 11.8], "rev-vdW-DF2": [11.5, 11.7, 11.8], "optB88-vdW": [11.4, 11.6, 11.7], "spread": [0.2, 0.1, 0.1]}, "log10_chance_that_a_colliding_molecule_reacts_before_it_leaves": {"r²SCAN+rVV10": [0.0, 0.0, 0.0], "rev-vdW-DF2": [0.0, 0.0, 0.0], "optB88-vdW": [0.0, 0.0, 0.0], "spread": [0.0, 0.0, 0.0]}, "log10_rate_per_site_per_second_if_it_were_the_only_reaction": {"r²SCAN+rVV10": [4.3, 4.3, 4.2], "rev-vdW-DF2": [4.3, 4.3, 4.2], "optB88-vdW": [4.3, 4.3, 4.2], "spread": [0.0, 0.0, 0.0]}}, {"equation": "RuO₄ → its products* (Ru–O parted)", "note": "No barrier was found on the path to its product, so its rate is an upper limit.", "vibrations": "estimated", "log10_rate_per_site_per_second_if_it_were_the_only_reaction": {"r²SCAN+rVV10": [4.3, 4.3, 4.2], "rev-vdW-DF2": [4.3, 4.3, 4.2], "optB88-vdW": [4.3, 4.3, 4.2], "spread": [0.0, 0.0, 0.0]}}]}}, "on_the_layer_with_one_molecule_missing": {"the_layer_alone": {"room_above_the_roomiest_site_Å": 2.9, "work_function_eV": 2.85, "dipole_e_Å": -0.36}, "binding": {"value": {"quantity": "adsorption energy of the whole precursor, which is negative where it binds", "eV": {"r²SCAN+rVV10": -3.57, "optB88-vdW": -3.01, "rev-vdW-DF2": -2.63}, "agreement": "The slab's 3 methods with dispersion agree on the sign, and span 0.94 eV, or 26% of r²SCAN+rVV10's value."}, "held_by": "bonding of its O to the face's Ti and hydrogen bonding of its O to an inhibitor's H", "shortest_distances_Å": {"its O to an inhibitor's H": 1.95, "its O to the face's Ti": 1.81}, "height_of_its_Ru_above_the_undisturbed_layer's_highest_heavy_atom_Å": -2.8, "bader_charge_of_the_bound_molecule_e": -1.39}, "reactions": [{"sort": "scission of its Ru–O bond", "equation": "RuO₄ → RuO₃* + O*", "outcome": "Its products didn't keep their bonds as DFT relaxed them."}, {"sort": "the reaction of a pose as DFT relaxed it", "equation": "RuO₄ → its products* (Ru–O parted)", "outcome": "A pose that the learned potential had reached from the gas, with springs keeping the precursor whole, reacted as DFT relaxed it. No barrier before that pose was searched for.", "values": [{"quantity": "reaction energy with all the products on the surface, from the layer and the gas apart", "eV": {"r²SCAN+rVV10": -7.96, "optB88-vdW": -6.97, "rev-vdW-DF2": -6.55}, "agreement": "The slab's 3 methods with dispersion agree on the sign, and span 1.41 eV, or 18% of r²SCAN+rVV10's value."}], "states": [{"state": "the products on the surface", "energy_eV": -7.96, "height_of_its_Ru_above_the_undisturbed_layer's_highest_heavy_atom_Å": -4.4, "bonded_neighbours_Å": {"Ru296": "O300 1.75, O299 2.01, O298 2.03, O297 2.11, N240 2.07, N157 2.32"}, "bader_charges_e": {"Ru296": 1.68}, "moments_muB": {"cell": 1.9, "Ru296": 1.04}, "work_function_eV": 3.64, "dipole_e_Å": -1.18}], "positions_Å": {"the products on the surface": "Ti121 -0.05 13.41 12.63; Ti124 1.33 10.64 12.68; Ti125 4.08 12.01 12.61; N157 2.02 12.69 12.34; N240 2.65 14.78 14.50; Ru296 2.08 12.79 14.66; O297 1.43 10.81 14.38; O298 3.98 12.14 14.35; O299 0.19 13.40 14.34; O300 2.12 12.78 16.41"}}], "not_searched": ["No further reaction was searched, since in the learned potential the precursor reacts freely with the face itself."], "note_on_the_rates": "The bound precursor hardly leaves at these temperatures, so its metal is taken up however slowly it then reacts.", "rates": {"celsius": [150, 250, 350], "gas_pressure_Pa": 10, "log10_collisions_with_a_site_per_second": [4.3, 4.3, 4.2], "the_whole_molecule": {"vibrations": "estimated", "entropy_of_adsorption_J_per_mol_K_at_250_C_and_1_bar": -187, "desorption": {"log10_prefactor_per_second_at_250_C": 17.8, "arrhenius_activation_energy_eV_at_250_C": {"r²SCAN+rVV10": 3.55, "rev-vdW-DF2": 2.6, "optB88-vdW": 2.98}, "log10_rate_constant_per_second": {"r²SCAN+rVV10": [-24.5, -16.4, -10.9], "rev-vdW-DF2": [-13.3, -7.3, -3.3], "optB88-vdW": [-17.8, -10.9, -6.3], "spread": [11.2, 9.1, 7.6]}}, "log10_share_of_sites_taken_if_it_did_not_react": {"r²SCAN+rVV10": [0.0, 0.0, 0.0], "rev-vdW-DF2": [0.0, 0.0, 0.0], "optB88-vdW": [0.0, 0.0, 0.0], "spread": [0.0, 0.0, 0.0]}}, "reactions": [{"equation": "RuO₄ → its products* (Ru–O parted)", "note": "No barrier was found on the path to its product, so its rate is an upper limit.", "vibrations": "estimated", "log10_chance_that_a_colliding_molecule_reacts_before_it_leaves": {"r²SCAN+rVV10": [0.0, 0.0, 0.0], "rev-vdW-DF2": [0.0, 0.0, 0.0], "optB88-vdW": [0.0, 0.0, 0.0], "spread": [0.0, 0.0, 0.0]}, "log10_rate_per_site_per_second": {"r²SCAN+rVV10": [4.3, 4.3, 4.2], "rev-vdW-DF2": [4.3, 4.3, 4.2], "optB88-vdW": [4.3, 4.3, 4.2], "spread": [0.0, 0.0, 0.0]}}]}}, "run_times": ["annealing of the layer with the learned potential PET-MAD and D3(BJ), 2 runs (295 to 310 atoms): 403 to 537 s each on 32 vCPUs (AMD EPYC).", "search for the precursor's poses on the layer with the learned potential PET-MAD and D3(BJ), 2 runs (300 to 315 atoms): 958 to 1,123 s each on 32 vCPUs (AMD EPYC).", "search for the precursor's reaction in the layer with the learned potential PET-MAD and D3(BJ), 2 runs (300 to 315 atoms): 3,917 to 4,437 s each on 32 vCPUs (AMD EPYC, Intel Xeon).", "r²SCAN+rVV10 relaxation of a molecule in the DFT code, with the learned potential PET-MAD choosing the steps (5 atoms): 27 s on 8 vCPUs (AMD EPYC).", "r²SCAN+rVV10 single point of a molecule in the DFT code, with a search for lower electronic states (5 atoms): 35 s on 8 vCPUs (AMD EPYC).", "r²SCAN+rVV10 relaxation, with the learned potential PET-MAD choosing the steps, 14 runs (295 to 315 atoms): 169 to 1,631 s each on 16 vCPUs (AMD EPYC, Intel Xeon).", "anneals by molecular dynamics, and relaxations with a learned potential, and not DFT, 3 runs (300 to 315 atoms): 164 to 194 s each on one shared H100.", "r²SCAN+rVV10 single point, with a search for lower electronic states, 6 runs (295 to 315 atoms): 1,212 to 3,237 s each on 16 vCPUs (AMD EPYC).", "r²SCAN+rVV10 relaxation, with the learned potential PET-MAD choosing the steps, 5 runs (300 to 315 atoms): 568 to 1,532 s each on 32 vCPUs (AMD EPYC, Intel Xeon).", "r²SCAN+rVV10 single point, with a search for lower electronic states, 8 runs (300 to 315 atoms): 727 to 3,626 s each on 32 vCPUs (AMD EPYC, Intel Xeon).", "a run of the DFT code that needed more memory, 2 runs (315 atoms): 694 to 3,437 s each on 16 vCPUs (AMD EPYC, Intel Xeon).", "r²SCAN+rVV10 search for a saddle in the DFT code, with the learned potential PET-MAD choosing the steps (315 atoms): 5,340 s on 16 vCPUs (Intel Xeon).", "r²SCAN+rVV10 search for a saddle in the DFT code, with the learned potential PET-MAD choosing the steps (315 atoms): 2,261 s on 32 vCPUs (Intel Xeon).", "rev-vdW-DF2 single point, with a search for lower electronic states, 2 runs (295 to 310 atoms): 333 to 376 s each on 16 vCPUs (AMD EPYC).", "optB88-vdW single point, with a search for lower electronic states, 2 runs (295 to 310 atoms): 413 to 1,682 s each on 16 vCPUs (AMD EPYC, Intel Xeon).", "rev-vdW-DF2 single point of a molecule in the DFT code, with a search for lower electronic states (5 atoms): 14 s on 8 vCPUs (AMD EPYC).", "optB88-vdW single point of a molecule in the DFT code, with a search for lower electronic states (5 atoms): 13 s on 8 vCPUs (AMD EPYC).", "rev-vdW-DF2 single point, with a search for lower electronic states, 6 runs (300 to 315 atoms): 475 to 1,501 s each on 32 vCPUs (AMD EPYC, Intel Xeon).", "optB88-vdW single point, with a search for lower electronic states, 6 runs (300 to 315 atoms): 347 to 1,732 s each on 32 vCPUs (AMD EPYC, Intel Xeon)."]}